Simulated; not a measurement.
{"formula": "Fe2PdBr6Cl2", "space_group": "P-3", "property": "relaxed structure and formation energy", "method": {"name": "r²SCAN+U+rVV10 (U = 2.5 eV on Fe)", "program": "dft", "known_error": "On oxides and halides with a U in our tests, it missed measured formation enthalpies by 0.03 eV per atom and volumes by 2% on average. Its competing phases and elements may have used any of our builds. Put on one zero, their energies agreed within 0.13 meV per atom in nine of ten, but about one magnetic run in fifty ended in another state."}, "notes": ["A learned potential took the relaxation's first steps, and DFT finished it. No distortion of lower symmetry was looked for, except any that an order of spins or orbitals brings, so the crystal may be unstable against one.", "The hull is built from a list of measured and predicted phases of these elements, in the same method. Most of those were relaxed by a learned potential and then loosely by DFT, which in a few left the potential's cell as it was.", "The energies of the metals with a U, and of O₂, F₂ and Cl₂, each have a shift that is fitted to measured formation enthalpies.", "Our list of phases has no other structure of this formula, so none was compared.", "r²SCAN+U+rVV10 can choose the wrong magnetic order, or give one to a crystal that really has none."], "caution": "Some of these results are doubtful; see the notes after them.", "structure": {"cell": {"a": 6.521, "c": 8.987}, "sites": [["Fe", "2d", "1/3", "2/3", 0.2582], ["Pd", "1a", 0, 0, 0], ["Br", "6g", -0.01, 0.3191, 0.1722], ["Cl", "2d", "1/3", "2/3", 0.4965]], "relaxed_in": "r²SCAN+U+rVV10 (U = 2.5 eV on Fe)", "before_relaxation": {"source": "a calculated one from the Alexandria database", "space_group": "P-3", "cell": {"a": 6.681, "c": 9.397}, "sites": [["Fe", "2d", "1/3", "2/3", 0.2478], ["Pd", "1a", 0, 0, 0], ["Br", "6g", 0.0063, 0.3212, 0.1656], ["Cl", "2d", "1/3", "2/3", 0.4751]]}}, "values": {"formation_energy_eV_per_atom": -0.601, "energy_above_hull_meV_per_atom": 98, "band_gap_eV": 1.11, "gap_is_direct": false, "least_direct_gap_eV": 1.55, "density_g_per_cm3": 3.86, "volume_Å3_per_atom": 30.09, "magnetic_order": "ferrimagnetic", "kind_of_order_is_decided_in_this_method": true, "net_moment_μB_per_formula_unit": 8.0, "dimensions_of_bonding": 2, "is_polar": false, "nearest_neighbours_Å": {"Fe–Cl": 2.14, "Fe–Br": 2.38, "Pd–Br": 2.62}, "neighbours": {"Fe": "1 Cl at 2.14 Å and 3 Br at 2.38 Å [FeClBr₃ tetrahedron]", "Pd": "6 Br at 2.62 Å [PdBr₆ octahedron]", "Br": "1 Fe at 2.38 Å and 1 Pd at 2.62 Å (Fe–Br–Pd 124°)", "Cl": "1 Fe at 2.14 Å"}, "lowest_mixture_of_other_formulas": [{"formula": "FeBr3", "space_group": "R-3", "share_of_atoms": 0.364, "formation_energy_eV_per_atom": -0.658, "structure_is_from": "the Materials Project"}, {"formula": "PdBr3", "space_group": "C2/c", "share_of_atoms": 0.364, "formation_energy_eV_per_atom": -0.351, "structure_is_by_analogy": true}, {"formula": "FeCl2", "space_group": "C2/m", "share_of_atoms": 0.273, "formation_energy_eV_per_atom": -1.217, "structure_is_from": "the Materials Project"}], "energy_above_that_mixture_meV_per_atom": 98}, "notes_on_the_results": {"notes": ["Through its 3 Br and 1 Cl, Fe shares corners with 3 Pd. Through its 6 Br, Pd shares corners with 6 Fe.", "The strongest bonds, judged by their lengths, form layers, and the shortest contact between those is Br–Cl at 3.68 Å.", "The formation energy is relative to Fe's fitted energy, fcc Pd (ferromagnetic in r²SCAN+rVV10, unlike the real metal; the moments lower that metal by about 10 meV per Pd atom), solid Br₂ and Cl₂'s fitted energy.", "Occupations of the d shells' natural orbitals, out of 1 for each spin, with U = 2.5 eV on Fe: Fe, majority 1.00 × 2, 0.99 × 3 and minority 0.27, 0.26 × 2, 0.14 × 2.", "The band gap runs from the top of the valence bands at L in the minority spin to the bottom of the conduction bands at a point near k = (0.36, −0.13, 0.37) in the other. At their nearest, the two edges' k-points lie 0.28 Å⁻¹ apart. The least direct gap within one spin lies at a point near k = (0.56, −0.15, 0.44). Here k is in the reciprocal axes of the conventional cell.", "The crystal has moments on Pd, which has no U, and in our tests on such compounds the gap in r²SCAN+U+rVV10 was typically a third of HSE06's."]}, "run_times": {"relaxation_and_ground_state": ["The learned potential PET-OMat, first guess at the structure, which DFT may not use (11 atoms): 8 s on 4 vCPUs (AMD EPYC).", "r²SCAN+U+rVV10 single point, 2 runs (11 atoms): 13 s (72 k-points, light settings) and 17 s (24 k-points, spin-polarised) on 4 vCPUs (Intel Xeon).", "r²SCAN+U+rVV10 single point, 13 runs (spin-polarised): from 6 s to 27 s (both of those: 22 atoms, 36 k-points, light settings) on 16 vCPUs, summing to 3.0 min.", "r²SCAN+U+rVV10 relaxation, 6 runs (spin-polarised): from 8 s (11 atoms, 24 k-points, 7 steps) to 19 s (22 atoms, 75 k-points, 2 steps) on 16 vCPUs, summing to 96 s.", "r²SCAN+U+rVV10 single point (11 atoms, 24 k-points, spin-polarised): 65 s on 4 vCPUs (Intel Xeon).", "r²SCAN+U+rVV10 single point with band energies, 2 runs (11 atoms, 150 k-points, spin-polarised): 8 s (bands at 37 k-points) and 14 s (bands at 42 k-points) on 16 vCPUs (AMD EPYC).", "Together these used 87 vCPU-minutes."]}}